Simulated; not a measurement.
{"formula": "CuW0.625Mo0.375O4", "space_group": "P-1", "property": "random alloy", "of": {"alloy": "CuW1-xMoxO4", "x": 0.375}, "method": {"name": "r²SCAN on a special quasirandom cell of 96 atoms, at 0 K and without the entropy of mixing; the gap is HSE06's without spin–orbit coupling, from that cell's highest filled level to its lowest empty one", "program": "The DFT code, and icet 4.0 for the arrangement", "known_error": "In our tests on nine magnetic oxides of copper, HSE06's gap was always wider than the measured one, by 1.4 eV on average."}, "notes": ["The gap is that of one small arrangement, whose outermost levels may lie on a few atoms, so it can differ in a larger cell.", "In our tests two codes' mixing energies differed by up to 1.3 meV per atom, which here would be 0.03 eV in the interaction parameter.", "Without a U, r²SCAN's gap in a compound with moments on an open d shell can be several times too narrow, or missing.", "r²SCAN can choose the wrong magnetic order for an end member, or give one to a crystal that really has none.", "The formation energy is relative to fcc Cu, bcc Mo, bcc W and O₂ molecules."], "values": {"band_gap_eV": 3.32, "mixing_energy_meV_per_atom": 0.6, "interaction_parameter_eV_per_shared_site": 0.014, "formation_energy_eV_per_atom": -1.74, "net_spin_moment_μB_per_atom": 0.0, "mean_sizes_of_spin_moments_in_atomic_spheres_μB": {"Cu": 0.67, "O": 0.05}, "density_g_per_cm3": 6.93, "volume_Å3_per_atom": 11.12, "volume_above_vegards_law_percent": -0.1}, "structure": {"cell": {"a": 4.727, "b": 4.866, "c": 5.874, "alpha": 88.04, "beta": 81.55, "gamma": 87.04}, "sites": [["Cu", "2i", 0.0081, 0.2472, 0.3454], [{"W": 0.625, "Mo": 0.375}, "2i", 0.4728, 0.2555, 0.8266], ["O", "2i", 0.235, 0.9034, 0.3804], ["O", "2i", 0.2485, 0.4303, 0.6481], ["O", "2i", 0.2821, 0.9503, 0.9103], ["O", "2i", 0.2866, 0.4279, 0.1213]], "relaxed_in": "r²SCAN", "starting_structure": "one between the relaxed CuWO4 and CuMoO4, both begun in the structure of CuWO4, which is a measured one from the Crystallography Open Database"}, "ground_state": {"method": "r²SCAN", "program": "dft", "energy_above_hull_meV_per_atom": 3}, "notes_on_the_results": {"notes": ["The cell's spins were started in the antiferromagnetic order that was found for CuWO4. No other start was tried, so a lower state may exist, and a real alloy's spins may be disordered. The mixing energy is taken from each end member's own lowest state, which for CuMoO4 is antiferromagnetic.", "The structure is the supercell's average, in CuWO4's symmetry, and the atoms lie up to 0.05 Å from its sites. A learned potential took the relaxation's first steps, and DFT finished it."]}, "run_times": {"this_property": ["r²SCAN single point, 2 runs (12 atoms): 9 s (140 k-points, light settings) and 17 s (72 k-points, spin-polarised) on 4 vCPUs (AMD EPYC).", "r²SCAN single point, 25 runs (spin-polarised): from 7 s (12 atoms, 144 k-points, light settings) to 22 s (24 atoms, 160 k-points) on 16 vCPUs (AMD EPYC), summing to 5.2 min.", "r²SCAN relaxation, 3 runs (spin-polarised): from 12 s (24 atoms, 36 k-points, 6 steps) to 40 s (24 atoms, 160 k-points, 6 steps) on 16 vCPUs (AMD EPYC), summing to 69 s.", "r²SCAN single point with band energies, 3 runs (24 atoms, spin-polarised): from 12 s (24 k-points, bands at 16 k-points) to 42 s (160 k-points, bands at 155 k-points) on 16 vCPUs (AMD EPYC), summing to 82 s.", "r²SCAN+SOC single point with band energies (24 atoms, 24 k-points, bands at 16 k-points): 1.8 min on 16 vCPUs (AMD EPYC).", "The learned potential PET-MAD, first guess at the structure, which DFT may not use (12 atoms): 13 s on 4 vCPUs (Intel Xeon).", "r²SCAN single point, 2 runs (12 atoms): 23 s (144 k-points, light settings) and 33 s (72 k-points, spin-polarised) on 4 vCPUs (Intel Xeon).", "r²SCAN single point, 26 runs (spin-polarised): from 4 s (12 atoms, 144 k-points, light settings) to 7.3 min (96 atoms, 48 k-points) on 16 vCPUs, summing to 14 min.", "r²SCAN relaxation, 3 runs (spin-polarised, 7 steps): from 15 s (12 atoms, 144 k-points) to 4.3 min (96 atoms, 12 k-points) on 16 vCPUs (Intel Xeon), summing to 4.9 min.", "r²SCAN single point with band energies, 5 runs (spin-polarised): from 17 s (24 atoms, 160 k-points, bands at 31 k-points) to 14 min (96 atoms, 48 k-points, bands at 15 k-points) on 16 vCPUs, summing to 37 min.", "The learned potential PET-OMat, relaxations of the shaken end members, with the choice of their supercell (96 atoms): 61 s on 4 vCPUs (AMD EPYC).", "icet and the learned potential PET-OMat, search for a special quasirandom structure, and its relaxation to start DFT from (96 atoms): 92 s on 4 vCPUs (AMD EPYC).", "HSE06 single point with band energies (96 atoms, 8 k-points, bands at 1 k-point, spin-polarised): 4.8 min on 32 vCPUs (Intel Xeon).", "Together these used 20 vCPU-hours.", "Of these, the runs added for a random alloy's supercell (methods run: r²SCAN, a learned potential, HSE06) used 20 vCPU-hours.", "A calculation may also rest on runs that weren't added for it.", "Its runs, timed or not, include those on its pure end members."]}}